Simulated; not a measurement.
{"material": "amorphous SiO₂/largely crystalline HfO₂ with an oxide layer of 75% V and 25% Ge", "family": "dipole layers between amorphous silica and largely crystalline hafnia", "design": {"dopant": "Ge", "codopant": "V", "share": 75}, "added_cations_1e14_per_cm2": {"Ge": 1.81, "V": 5.44}, "method": "Learned potentials made this structure. NEP89 quenched the two films, and PET-MAD relaxed them, and then, with every mass set to 25 u, melted the middle of the stack at 5000 K, held it at 3200 K for 4.5 ps, cooled it to 1400 K in 9 ps and then to 100 K, and relaxed it. r²SCAN at 500 eV (PAW, Γ point, dipole correction) then relaxed it for up to 12 steps, towards 0.12 eV/Å. Atoms tagged 0 stayed where the potentials put them, and those tagged 2 moved as one body. The undoped stacks' and crystalline oxides' values were calculated beforehand in the DFT code, with the same PAW files. A threshold shift is the vacuum step of a blank, which is the same stack with a layer of HfO₂, less this stack's.", "check_against_measurements": "This method missed its check: for six elements, differences between mean shifts were 0.32 V off, where 0.25 was allowed and predicting no change gives 0.44. That supports a large change's direction, and not its size. The other quantities are unchecked. No measured shift was compared for Ge. No measured shift was compared for V.", "limits": "There is no silicon channel, gate metal or fixed charge, and the layer was put at the interface by hand. The potentials have no explicit long-range electrostatics. PET-MAD's energies favour large dipoles more than r²SCAN's do, so it probably exaggerates differences between layers. The slab's free faces can set its gap. The melt's height is fixed by an assumed volume for each oxide, which the added thickness mostly repeats.", "note": "This is one small glass. Its step scatters from glass to glass by 0.6 to 1.2 V, depending on the layer, so only the mean of many is a prediction. A state's shares are as the DFT code divides it among the atoms, and another division would give other shares.", "zero_of_the_shifts": "The blank only adds HfO₂ to HfO₂, which should shift nothing, yet its vacuum step lies 0.26 ± 0.05 V from that of the stack with no layer, for an unknown cause. So the zero of these shifts is unsure by about that much, and those from the blank were mostly more negative than the measured ones.", "threshold_shift_of_all_cells_V": {"mean": -0.283, "standard_error": 0.065, "cells": 126, "mean_from_the_stack_with_no_layer": -0.012}, "r2SCAN": {"vacuum_step_hafnia_less_silica_eV": 0.313, "slab_gap_eV": 1.832, "highest_filled_state_shares": {"Si": 0.0, "O": 0.96, "Hf": 0.04, "V": 0.0, "Ge": 0.0}, "lowest_empty_state_shares": {"Si": 0.01, "O": 0.25, "Hf": 0.02, "V": 0.72, "Ge": 0.0}, "threshold_shift_V": -0.71, "largest_force_left_eV_per_angstrom": 0.065, "dopants": {"Ge": {"effective_coordination_number": 3.94, "oxygen_bond_angstrom": 1.755, "share_of_its_oxygens_on_Si": 0.5, "share_of_its_oxygens_on_Hf": 0.5}, "V": {"effective_coordination_number": 3.97, "oxygen_bond_angstrom": 1.739, "share_of_its_oxygens_on_Si": 0.31, "share_of_its_oxygens_on_Hf": 0.62}}, "Si_O_Si_bridges": 42, "oxygens_on_one_Si": 12, "O_O_bonds": 0}, "structure_from_the_learned_potentials": {"cell_angstrom": [10.5, 10.5, 31.0], "elements": "Si O O Si Si Si Si O O Si Si O Si O O O O O O Si O O Si O O O O Si O Si O Si O O O O O O Si O O O Si O Si O Si Si O Si O Si Si O O Si O O O O O O O Si O Si O O O O O O O O O O Hf O O O O O O Hf Hf O Hf Hf Hf Hf O Hf O O Hf Hf Hf O O O O O O Hf Hf O O O O O O O Hf O O Hf O O O O O Hf O Hf O O O O O O O Hf O Hf O Hf Hf O O O Hf O Hf Hf O O O O O O V O V O O O V V O O O Ge O V O O Ge V O O O", "tags": "111001111100101010001101100110101000101010111000011100101001101101110101111211211211111112111211211121221121112122111221211122121221121121112211111111111111111111111111111", "positions_angstrom": [[10.498, 7.959, 13.776], [4.638, 4.67, 10.78], [3.668, 8.483, 11.892], [3.596, 3.694, 6.841], [5.059, 10.08, 8.661], [8.99, 3.504, 12.317], [2.187, 5.872, 12.848], [10.247, 9.004, 12.525], [8.966, 2.939, 15.72], [2.739, 9.235, 10.802], [6.963, 6.134, 8.428], [6.933, 4.547, 8.719], [10.321, 9.105, 10.881], [4.485, 0.013, 5.451], [4.689, 3.609, 13.223], [4.47, 0.942, 7.965], [2.208, 0.141, 11.407], [0.477, 1.61, 8.108], [4.698, 9.013, 7.513], [1.615, 8.083, 7.3], [3.776, 6.065, 12.797], [10.259, 5.791, 9.583], [4.222, 6.594, 6.794], [10.328, 3.895, 11.514], [7.887, 7.328, 12.344], [10.227, 4.294, 7.45], [6.672, 10.283, 8.828], [5.036, 9.258, 12.36], [2.068, 4.585, 13.971], [5.058, 1.201, 6.448], [7.883, 3.384, 11.126], [3.952, 9.093, 6.049], [10.217, 10.49, 10.005], [4.401, 7.62, 5.513], [2.312, 8.982, 6.091], [0.42, 6.954, 7.227], [1.364, 7.136, 13.373], [8.428, 6.353, 7.726], [4.393, 3.32, 9.905], [5.656, 6.439, 7.536], [1.332, 8.451, 10.523], [4.059, 3.789, 8.389], [3.312, 1.196, 11.92], [3.434, 2.329, 10.769], [7.209, 3.222, 9.652], [4.502, 2.638, 5.997], [7.608, 0.792, 7.929], [0.862, 3.185, 7.925], [8.03, 2.126, 8.8], [7.48, 7.962, 10.933], [0.151, 8.795, 15.196], [0.662, 4.739, 10.438], [9.959, 5.845, 7.966], [2.048, 3.235, 6.825], [8.932, 8.418, 10.349], [10.395, 0.1, 8.362], [6.846, 7.008, 9.79], [1.39, 3.783, 9.352], [3.802, 5.15, 6.193], [3.94, 9.67, 9.763], [4.673, 0.367, 12.324], [8.996, 0.065, 7.499], [2.775, 0.693, 17.096], [4.898, 4.989, 12.347], [0.916, 9.347, 8.101], [9.568, 1.757, 14.773], [5.787, 2.513, 9.896], [6.313, 9.035, 11.37], [6.688, 1.162, 6.612], [1.757, 5.479, 11.353], [2.917, 7.122, 7.709], [8.524, 4.577, 13.43], [4.018, 0.548, 21.464], [2.96, 5.109, 18.033], [10.23, 7.502, 17.873], [6.756, 0.334, 25.549], [7.004, 6.876, 17.317], [8.777, 0.323, 14.902], [8.686, 6.111, 23.909], [9.186, 2.547, 20.797], [5.219, 0.906, 16.287], [9.95, 4.07, 23.168], [3.967, 5.884, 20.492], [8.391, 0.904, 19.556], [2.405, 5.066, 16.169], [4.595, 0.677, 18.804], [2.697, 1.158, 19.92], [5.885, 6.772, 20.52], [0.16, 2.404, 22.178], [5.284, 5.911, 24.419], [9.11, 7.677, 21.769], [5.611, 2.294, 22.463], [4.729, 8.418, 19.548], [3.597, 9.502, 24.377], [5.807, 10.148, 20.639], [10.331, 6.002, 22.727], [7.623, 7.689, 23.203], [1.456, 3.563, 20.896], [5.305, 8.632, 13.844], [3.086, 2.846, 18.768], [6.668, 4.912, 25.393], [7.78, 6.947, 19.242], [0.388, 7.612, 23.673], [5.516, 9.953, 24.359], [2.61, 7.676, 20.169], [6.498, 8.476, 21.542], [7.43, 2.777, 23.46], [6.179, 6.238, 22.56], [2.397, 7.924, 17.857], [3.356, 7.997, 21.956], [2.008, 2.574, 23.294], [9.345, 5.421, 21.035], [2.76, 0.646, 23.122], [6.082, 7.981, 24.529], [6.389, 4.641, 20.374], [9.851, 7.045, 19.878], [4.216, 3.119, 21.061], [6.402, 0.366, 22.742], [4.642, 4.198, 23.396], [8.83, 0.508, 17.499], [3.53, 6.642, 24.921], [2.926, 4.141, 22.366], [1.246, 6.088, 19.769], [3.899, 9.44, 17.832], [8.565, 9.368, 23.82], [9.909, 0.902, 23.264], [2.55, 9.748, 19.411], [8.921, 2.498, 25.499], [0.673, 4.096, 16.893], [1.857, 5.737, 22.887], [4.477, 1.388, 23.946], [1.323, 4.171, 18.96], [0.738, 1.848, 18.617], [8.198, 1.026, 24.38], [7.079, 9.995, 19.193], [10.215, 9.427, 22.432], [8.323, 4.153, 24.594], [1.419, 0.897, 21.438], [0.763, 8.245, 20.841], [5.433, 8.26, 16.816], [2.48, 7.769, 23.677], [1.475, 9.701, 23.425], [8.266, 4.098, 20.023], [4.597, 4.301, 19.252], [6.892, 6.54, 15.112], [9.804, 4.764, 18.786], [8.267, 2.959, 18.276], [1.177, 6.609, 15.916], [5.603, 5.932, 18.315], [3.924, 6.354, 15.469], [9.171, 9.862, 16.339], [0.432, 9.854, 17.239], [0.956, 7.995, 16.86], [9.418, 2.196, 13.22], [5.461, 3.127, 17.747], [6.67, 1.634, 20.637], [4.425, 1.868, 17.29], [4.556, 7.934, 15.307], [8.127, 8.616, 16.608], [3.313, 8.95, 15.699], [9.353, 6.891, 14.156], [1.056, 1.025, 17.101], [8.284, 5.284, 16.83], [7.743, 6.175, 13.671], [9.384, 10.286, 20.757], [0.553, 1.515, 15.465], [3.249, 3.17, 14.074], [9.212, 3.952, 17.144], [3.374, 3.18, 15.817], [6.317, 5.558, 12.702], [2.627, 1.79, 13.282]]}, "structure_after_r2SCAN": {"cell_angstrom": [10.5, 10.5, 31.0], "elements": "Si O O Si Si Si Si O O Si Si O Si O O O O O O Si O O Si O O O O Si O Si O Si O O O O O O Si O O O Si O Si O Si Si O Si O Si Si O O Si O O O O O O O Si O Si O O O O O O O O O O Hf O O O O O O Hf Hf O Hf Hf Hf Hf O Hf O O Hf Hf Hf O O O O O O Hf Hf O O O O O O O Hf O O Hf O O O O O Hf O Hf O O O O O O O Hf O Hf O Hf Hf O O O Hf O Hf Hf O O O O O O V O V O O O V V O O O Ge O V O O Ge V O O O", "tags": "111001111100101010001101100110101000101010111000011100101001101101110101111211211211111112111211211121221121112122111221211122121221121121112211111111111111111111111111111", "positions_angstrom": [[10.575, 8.107, 13.717], [4.739, 4.809, 10.686], [3.698, 8.681, 11.955], [3.596, 3.694, 6.841], [5.059, 10.08, 8.661], [9.048, 3.679, 12.277], [2.276, 6.04, 12.718], [10.246, 9.136, 12.478], [9.089, 3.221, 15.634], [2.751, 9.362, 10.835], [6.963, 6.134, 8.428], [6.933, 4.547, 8.719], [10.334, 9.17, 10.854], [4.485, 0.013, 5.451], [4.785, 3.81, 13.132], [4.47, 0.942, 7.965], [2.244, 0.294, 11.396], [0.477, 1.61, 8.108], [4.698, 9.013, 7.513], [1.615, 8.083, 7.3], [3.862, 6.25, 12.667], [10.294, 5.842, 9.562], [4.222, 6.594, 6.794], [10.413, 4.102, 11.555], [7.909, 7.599, 12.353], [10.227, 4.294, 7.45], [6.672, 10.283, 8.828], [5.114, 9.443, 12.278], [2.166, 4.778, 13.852], [5.058, 1.201, 6.448], [7.98, 3.485, 11.068], [3.952, 9.093, 6.049], [10.221, 10.553, 9.995], [4.401, 7.62, 5.513], [2.312, 8.982, 6.091], [0.42, 6.954, 7.227], [1.414, 7.287, 13.222], [8.428, 6.353, 7.726], [4.443, 3.416, 9.908], [5.656, 6.439, 7.536], [1.366, 8.559, 10.534], [4.059, 3.789, 8.389], [3.357, 1.346, 11.904], [3.432, 2.511, 10.789], [7.235, 3.24, 9.652], [4.502, 2.638, 5.997], [7.608, 0.792, 7.929], [0.862, 3.185, 7.925], [8.03, 2.126, 8.8], [7.501, 8.057, 10.868], [0.254, 9.03, 15.068], [0.742, 4.827, 10.403], [9.959, 5.845, 7.966], [2.048, 3.235, 6.825], [8.973, 8.453, 10.278], [10.395, 0.1, 8.362], [6.884, 7.024, 9.786], [1.39, 3.783, 9.352], [3.802, 5.15, 6.193], [3.921, 9.703, 9.744], [4.756, 0.546, 12.203], [8.996, 0.065, 7.499], [2.932, 1.066, 16.95], [4.995, 5.178, 12.246], [0.916, 9.347, 8.101], [9.688, 2.028, 14.711], [5.809, 2.556, 9.948], [6.31, 9.139, 11.212], [6.688, 1.162, 6.612], [1.883, 5.606, 11.219], [2.917, 7.122, 7.709], [8.542, 4.754, 13.366], [4.144, 0.929, 21.321], [3.081, 5.5, 17.89], [10.372, 7.853, 17.717], [6.888, 0.756, 25.397], [7.137, 7.194, 17.192], [8.909, 0.588, 14.84], [8.818, 6.532, 23.757], [9.301, 2.956, 20.667], [5.372, 1.237, 16.168], [10.082, 4.492, 23.015], [4.075, 6.256, 20.354], [8.526, 1.306, 19.41], [2.554, 5.379, 16.034], [4.734, 1.074, 18.672], [2.838, 1.561, 19.784], [5.995, 7.167, 20.393], [0.288, 2.828, 22.037], [5.416, 6.332, 24.266], [9.244, 8.089, 21.624], [5.747, 2.732, 22.316], [4.858, 8.794, 19.399], [3.728, 9.924, 24.225], [5.94, 10.569, 20.522], [10.458, 6.424, 22.576], [7.754, 8.11, 23.05], [1.588, 3.982, 20.744], [5.505, 8.901, 13.752], [3.218, 3.239, 18.623], [6.8, 5.334, 25.24], [7.912, 7.318, 19.099], [0.52, 8.033, 23.521], [5.648, 10.375, 24.206], [2.736, 8.079, 20.024], [6.623, 8.876, 21.394], [7.562, 3.199, 23.307], [6.321, 6.636, 22.407], [2.556, 8.32, 17.723], [3.503, 8.388, 21.803], [2.14, 2.996, 23.141], [9.481, 5.832, 20.863], [2.892, 1.067, 22.969], [6.214, 8.403, 24.377], [6.511, 5.023, 20.249], [9.976, 7.477, 19.74], [4.322, 3.499, 20.921], [6.533, 0.788, 22.589], [4.774, 4.619, 23.243], [9.031, 0.806, 17.412], [3.662, 7.064, 24.768], [3.057, 4.564, 22.223], [1.353, 6.507, 19.603], [4.07, 9.829, 17.699], [8.697, 9.79, 23.668], [10.041, 1.324, 23.112], [2.707, 10.148, 19.264], [9.053, 2.92, 25.346], [0.804, 4.442, 16.742], [1.989, 6.158, 22.734], [4.608, 1.81, 23.793], [1.45, 4.581, 18.827], [0.87, 2.204, 18.477], [8.33, 1.448, 24.227], [7.204, 10.407, 19.07], [10.351, 9.85, 22.299], [8.454, 4.575, 24.442], [1.556, 1.329, 21.292], [0.899, 8.668, 20.687], [5.567, 8.589, 16.698], [2.612, 8.191, 23.524], [1.607, 10.122, 23.273], [8.394, 4.495, 19.885], [4.731, 4.674, 19.116], [6.928, 6.787, 15.008], [9.942, 5.105, 18.633], [8.403, 3.318, 18.158], [1.373, 6.946, 15.79], [5.726, 6.295, 18.19], [4.059, 6.67, 15.33], [9.325, 10.138, 16.254], [0.632, 10.192, 17.064], [1.119, 8.339, 16.727], [9.488, 2.378, 13.149], [5.598, 3.512, 17.599], [6.789, 2.06, 20.501], [4.58, 2.234, 17.149], [4.697, 8.249, 15.202], [8.232, 8.926, 16.505], [3.459, 9.283, 15.543], [9.44, 7.03, 14.108], [1.213, 1.373, 16.973], [8.426, 5.622, 16.682], [7.808, 6.375, 13.61], [9.527, 10.701, 20.607], [0.696, 1.837, 15.337], [3.354, 3.379, 13.997], [9.36, 4.295, 17.018], [3.533, 3.485, 15.726], [6.411, 5.761, 12.571], [2.759, 1.936, 13.302]]}, "run_times": ["melt and quench of 2 cells with the learned potential PET-MAD, 64 runs (171 atoms): 2,425 to 5,981 s each on 4 vCPUs (AMD EPYC, Intel Xeon).", "r²SCAN relaxation, 128 runs (171 atoms): 120 to 1,253 s each on 16 vCPUs (AMD EPYC, Intel Xeon).", "HSE06 single point, 4 runs (171 atoms): 640 to 1,909 s each on 16 vCPUs (AMD EPYC, Intel Xeon)."]}